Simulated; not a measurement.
{"formula": "Ba2Cu2HfS5", "space_group": "C2/m", "property": "large polarons", "method": {"name": "r²SCAN, by Fröhlich's model and Feynman's solution of it, from the band masses, the Born charges and the vibrations at Γ", "program": "dft", "known_error": "In our tests on six simple semiconductors and halides, the electrons' coupling lay within 20% of the value that follows from measurements in five (listed by Devreese, arXiv:cond-mat/0004497) and was half of it in CuCl (whose measured phonon we took from memory), and holes, edges of d or f bands and compounds of Pb, Bi or Po weren't tested."}, "notes": ["Spin–orbit coupling is left out. Where an edge is made of the levels of Hf, other than s levels, it can change that carrier's mass severalfold, and the other values change with the mass.", "Masses are in electron masses, at the polar phonons' energy from each band edge, and α is the Fröhlich coupling. The model leaves out short-range forces, which can trap a carrier whatever its α.", "Here k is in the reciprocal vectors of the cell that is given.", "The remaining notes are on the crystal's structure and ground state.", "r²SCAN puts Cu's and Ag's filled d levels too high, so such a compound's gap is typically 0.6 to 1.1 eV too narrow, and can close."], "caution": "Some of these results are doubtful; see the notes after them.", "values": {"electron_frohlich_coupling": 1.79, "electron_polaron_binding_meV": 44, "electron_polaron_mass_m_e": 0.76, "hole_frohlich_coupling": 2.02, "hole_polaron_binding_meV": 50, "hole_polaron_mass_m_e": 1.1, "mean_longitudinal_polar_phonon_meV": 24}, "structure": {"cell": {"a": 13.672, "b": 3.939, "c": 9.189, "beta": 116.07}, "sites": [["Ba", "4i", 0.1782, 0, 0.702], ["Cu", "4i", 0.4488, 0, 0.7079], ["Hf", "2a", 0, 0, 0], ["S", "2d", 0, 0.5, 0.5], ["S", "4i", 0.1417, 0, 0.2961], ["S", "4i", 0.3918, 0, 0.0536]], "relaxed_in": "r²SCAN", "starting_structure": "a calculated one, made by putting other elements into a structure from the Materials Project or the Crystallography Open Database and relaxing it with the learned potential PET-OMat"}, "ground_state": {"method": "r²SCAN", "program": "dft", "energy_above_hull_meV_per_atom": 0, "magnetic_order": "none"}, "notes_on_the_results": {"notes": ["ε∞ is 7.22 and ε₀ is 25.7, and 1/ε∞ − 1/ε₀, as a mean over directions, is 0.0959. The longitudinal polar modes that screen most lie between 9 and 37 meV. One mean stands for them only roughly.", "Electrons, at the zone-boundary point k = (1, 0, 0): the conductivity mass is 0.49, and α uses ⟨√m⟩² = 0.58. Summed over the polar modes, α is 1.79, and with a mean phonon of 24 meV the length √(ħ/2mω) is 16.5 Å. The polaron is bound by 44.2 meV, and its mass is 0.76. With the band's anisotropy, the coupling is taken to add to the polaron's mass as α = 2.26 would in a round band. By direction and band, the masses run from about 0.27 to 2.2 or more, so one mass stands for them only roughly.", "Holes, at Γ: the conductivity mass is 0.65, and α uses ⟨√m⟩² = 0.75. Summed over the polar modes, α is 2.02, and with a mean phonon of 24 meV the length √(ħ/2mω) is 14.6 Å. The polaron is bound by 49.8 meV, and its mass is 1.1. With the band's anisotropy, the coupling is taken to add to the polaron's mass as α = 2.51 would in a round band. By direction and band, the masses run from about 0.32 to 1.5 or more, so one mass stands for them only roughly.", "With so narrow a calculated gap, ε∞ and a light band's mass can be far off, and the polarons' values with them."]}, "run_times": {"this_property": ["r²SCAN DFPT Γ-point phonons, permittivity and Born charges with their ground state (10 atoms, 200 k-points, further k-points of its own for the field's response): 3.5 min on 16 vCPUs (Intel Xeon).", "r²SCAN single point with band energies, 2 runs (10 atoms, 108 k-points, bands at 105 k-points): 13 to 18 s each on 16 vCPUs (Intel Xeon).", "Together these used 64 vCPU-minutes."]}}